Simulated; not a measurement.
{"formula": "ScTiSbO6", "space_group": "P-31c", "property": "point defect", "of": {"defect": "Ti on Sb's site"}, "method": {"name": "r²SCAN supercell at one k-point, searched from several starting structures in PBEsol, relaxed in VASP, given its energies by single points in our DFT code, corrected for its size, and set against HSE06's band edges", "program": "VASP 6.6.1 for the supercells' structures, with our DFT code for their energies, our DFT code for the band edges and the permittivity, and pydefect 0.10.1 for the correction", "known_error": "This sort of defect wasn't checked systematically, but donors' levels deeper than 0.1 eV were 0.4 eV from measured ones on average, and anion vacancies' 0.6 eV, and localised holes were up to 0.8 eV too deep; formation energies were 0.5 eV off for Schottky and Frenkel pairs, nearly all in halides, and a like calculation of neutral oxygen vacancies was 0.8 eV off. All those tests but the oxygen vacancies' had VASP's energies for the supercells, and not our DFT code's. The cells weren't relaxed again in our DFT code, which would usually change the energies only slightly. A capture's relaxation and emission peak are more sensitive to that."}, "notes": ["Charges from +1 to −1 were calculated, in a supercell of 72 atoms whose images lie 10.2 Å apart. There, at one mean-value k-point, away from Γ, VASP relaxed nine defect structures with PBEsol, and then, with r²SCAN, the best at each charge that the defect held. A relaxation stops, often at its first step in the second functional, once it is predicted to gain under 4 meV more in the first or 8 meV in the second, and that gain is counted. One that runs out of steps may have up to 50 meV left. The size correction (after Kumagai and Oba) uses a static permittivity of 27 to 28 by axis.", "Where Ti has a partly filled d or f shell, its levels are less sure, since r²SCAN misplaces such a shell.", "This Ti has no valence electron left to give once the defect's charge is −1, so at +1 the further holes are on the host's atoms. Only the nearest neighbours are listed, so longer bonds may be left out. In such a compound of Ti, HSE06's gap may be too wide as well as too narrow, and the levels' depths err with it. The edges' error also passes into the formation energies of charged states, and of those with a shallow or localised carrier.", "The remaining notes are on the crystal's structure and ground state.", "In a wide-gap oxide of Ti, V, Nb, Ta, Mo or W, the gap in r²SCAN is typically 0 to 15% below the measured edge of absorption, by our tests."], "caution": "Some of these results are doubtful; see the notes after them.", "structure": {"cell": {"a": 5.103, "c": 9.12}, "sites": [["Sc", "2b", 0, 0, 0], ["Ti", "2c", "1/3", "2/3", 0.25], ["Sb", "2d", "2/3", "1/3", 0.25], ["O", "12i", 0.0025, 0.3497, 0.1334]], "relaxed_in": "r²SCAN", "starting_structure": "a calculated one from the Alexandria database"}, "values": {"host_band_gap_eV": 4.44, "stable_charges": null, "transition_levels": [{"charges": "+1/0", "above_valence_band_eV": null, "below_conduction_band_eV": null}, {"charges": "0/-1", "above_valence_band_eV": null, "below_conduction_band_eV": null}], "formation_energy_with_fermi_level_at_valence_band_top_eV": {"+1": null, "0": 1.36, "-1": 2.23}, "formation_energy_with_fermi_level_in_mid_gap_eV": 0.01, "growth_for_these_energies": {"favours_the_defect": "most", "chemical_potentials_from_elements_at_0_K_eV": {"Ti": -7.78, "Sb": -2.9}, "in_equilibrium_with": ["the phases into which the crystal would decompose, in its place", "O₂ gas at 1000 K and 1 bar", "solid TiO₂ from the Materials Project", "solid ScSbO₄ from OQMD", "solid Sc₁₁Sb₃O₂₄ (structure by analogy)"]}, "opposite_growth": {"chemical_potentials_from_elements_at_0_K_eV": {"Ti": -7.78, "Sb": -2.3}, "in_equilibrium_with": ["the phases into which the crystal would decompose, in its place", "solid TiO₂ from the Materials Project", "solid SbO₂ from the Materials Project"], "adds_to_formation_energy_eV": 0.61}, "unpaired_electrons": {"+1": null, "0": 1, "-1": 0}, "capture_of_a_carrier": {"charge_before": 0, "captures": "electron", "zero_phonon_line_eV": 3.57, "relaxation_energy_eV": 1.17, "mean_phonon_energy_meV": 58, "huang_rhys_factor": 20.1, "classical_barrier_to_nonradiative_capture_eV": 1.24, "emission_peak_if_radiative_eV": 2.41, "emission_width_at_300_K_eV": 0.68}}, "ground_state": {"method": "r²SCAN", "program": "our DFT code", "energy_above_hull_meV_per_atom": 58, "magnetic_order": "none"}, "notes_on_the_results": {"notes": ["Aligned by the mean electrostatic potential, HSE06's valence-band top lies 0.73 eV below r²SCAN's, and its conduction-band bottom 0.53 eV above r²SCAN's, whose gap is 3.17 eV with the supercell's settings. These values leave out spin–orbit coupling, which hardly changes the ground state's gap. Unless it is said below, a deep level stays put while those edges move, so its depth changes by that edge's shift.", "The formation energies and levels are from single points in our DFT code with r²SCAN, at the same k-point, on the structures that VASP relaxed: the perfect cell's and the defect's at charges of +1 and −1, and also as the trapped hole distorts it. The elements' energies are our DFT code's too, as the chemical potentials are. The structures, the spins, the orbitals that decide which states count and the relaxation that follows a capture are VASP's. So are r²SCAN's own gap and band edges above, and the energy by which the perfect crystal traps a carrier, which therefore compares only roughly with the energies here.", "The level (+1/0) isn't settled, since if the localised hole comes out too deep, it comes out too near the valence band. At the level (0/−1) the hole is localised on a single O (one with 1 Sc and 2 Ti neighbours). Its energy is taken from the orbital that it empties, in the distorted cell with that orbital filled, since r²SCAN would spread it out, and moves with the valence-band top from r²SCAN to HSE06.", "At a charge of −1, it has 6 O at 1.96 Å, where Sb had 6 O at 1.98 Å. At a charge of +1, it has 6 O at 1.83 to 1.99 Å, where Sb had 6 O at 1.98 Å, and lies 0.4 Å off the site, and two O have formed a bond of 1.55 Å. At a charge of 0 the defect has the localised hole. 66% of its orbital is on one O, with 10% on another O nearby. The first O's 2 bonds to Ti, of 1.89 to 1.96 Å, lengthen by 0.16 Å, and its bond to Sc, of 2.15 Å, lengthens by 0.06 Å.", "These energies put the crystal 58 meV per atom above its competing phases of other formulas, so it is taken as level with them, which narrows the chemical potentials' range or fixes them.", "At a charge of 0 the defect can capture an electron from the conduction-band bottom, which frees 3.57 eV. The atoms then move, by 2.2 amu^½ Å in mass-weighted distance, and give 1.17 eV to phonons, so the emission peaks at 2.41 eV. Of that relaxation, 0.36 eV is the correction for the cell's size, mostly for the ions' polarisation beyond it. The motion and its forces are only those within the cell. By the forces that set off that motion, the phonons' mean energy is 58 meV, and so the Huang–Rhys factor is 20. That makes the band 0.61 eV wide at half its height in the cold, and 0.68 eV at 300 K. The two states' parabolas cross 1.2 eV up, which is the classical barrier to capture without light. Any error in HSE06's gap passes into these energies. Stiff modes rule the phonons' mean energy, so the Huang–Rhys factor is a lower bound. This isn't the light of a transition within Ti's own d or f shells, which wasn't calculated. The electron is taken from its band's edge, though by this method it first traps itself in this crystal, by 0.42 eV, which would lower the zero-phonon line by as much. In our tests in GaN, this method's emission peaks were 0.15 to 0.9 eV too low.", "By this method a hole also traps itself in the perfect crystal, by 0.67 eV, so no more than the rest of its depth binds it to the defect.", "O₂ is taken as no richer than at 1000 K and 1 bar, and all else is at 0 K. With the Fermi level less than 2.21 eV below the conduction-band bottom its energy is below zero, so it would form until it had pushed the Fermi level back. No growth is in equilibrium with so unstable a crystal. Its own atoms' chemical potentials are on average 0.06 eV higher than those that are used, and one element's may be many times that, which would shift the formation energies, but not the levels.", "With two or more holes, this defect may have a lower structure than the search found, since two O atoms can then bond, and not every pair was tried. So the values that this is likeliest to change aren't given, and the others are for the structures that were found."]}, "run_times": {"this_property": ["Our DFT code, r²SCAN single point (18 atoms, 48 k-points): 11 s on 4 vCPUs (Intel Xeon).", "Our DFT code, HSE06 single point with band energies (18 atoms, 32 k-points, bands at 1 k-point): 31 s on 16 vCPUs (Intel Xeon).", "Our DFT code, r²SCAN single point with band energies (18 atoms, 144 k-points, bands at 4 k-points): 23 s on 4 vCPUs (Intel Xeon).", "Our DFT code, r²SCAN DFPT Γ-point phonons, permittivity and Born charges with their ground state (18 atoms, 48 k-points, further k-points of its own for the field's response): 26 s on 16 vCPUs (AMD EPYC).", "pydefect, finite-size charge corrections, 13 runs: 2 to 4 s each on 4 vCPUs, summing to 28 s.", "Our DFT code, r²SCAN single point, 4 runs (72 atoms, 1 k-point): from 31 s (charged cell) to 1.8 min on 4 vCPUs (Intel Xeon), summing to 4.3 min.", "Our DFT code, r²SCAN single point with band energies (18 atoms, 144 k-points, bands at 14 k-points): 36 s on 4 vCPUs (Intel Xeon).", "Its runs, timed or not, include those on the perfect crystal, and any on an element, but not those behind its hull of competing phases."]}}